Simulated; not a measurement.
{"formula": "NaNb3O8", "space_group": "Ibam", "property": "Bader charges", "method": {"name": "r²SCAN, with Bader's analysis of the density", "program": "our DFT code", "known_error": "In our tests on over 100 crystals, our DFT code's and VASP's mean charges of an element differed by 0.01 e in the median, and by about 0.3 e at most, in perchlorates, where our DFT code's match a calculation with all the electrons."}, "notes": ["Sites are numbered by element in the order of the structure's list, and are given only where an element's atoms differ by 0.05 e or more.", "A Bader charge is not an oxidation state: in a salt it's usually smaller, and in an alloy it also counts how the atoms share the space.", "Our own script averages the atoms' charges, and gives any maximum of the density on a bond between two like atoms of a non-metal or metalloid to those atoms.", "The remaining notes are on the crystal's structure and ground state.", "A real form can lie above another if it is made at high pressure or temperature. DFT can also misrank two forms, as r²SCAN puts rutile above anatase, and hcp Co above bcc.", "The gap in r²SCAN is typically 20 to 30% too narrow, by our tests."], "structure": {"cell": {"a": 7.35, "b": 10.272, "c": 7.089}, "sites": [["Na", "4a", 0, 0, 0.25], ["Nb", "4b", 0.5, 0, 0.25], ["Nb", "8j", 0.2467, 0.2371, 0], ["O", "8j", 0.0183, 0.1653, 0], ["O", "8j", 0.1038, 0.5789, 0], ["O", "16k", 0.1992, 0.3619, 0.1995]], "relaxed_in": "r²SCAN", "starting_structure": "a measured one from the Crystallography Open Database"}, "values": {"mean_charges_e": {"Na": 0.9, "Nb": 2.88, "O": -1.19}, "charges_of_unlike_sites_e": {"O1": -1.2, "O2": -1.15, "O3": -1.21}, "mean_basin_volumes_Å3": {"Na": 8.4, "Nb": 8.8, "O": 12.4}}, "ground_state": {"method": "r²SCAN", "program": "our DFT code", "energy_above_hull_meV_per_atom": 13, "magnetic_order": "none"}, "notes_on_the_results": {"notes": ["The remaining notes are on the crystal's structure and ground state.", "The crystal lies 13 meV per atom above another structure of this formula, one built by analogy with a form of LiNb₃O₈, in space group P2_1/c."]}, "run_times": {"this_property": ["Our DFT code, r²SCAN single point with Bader charges (24 atoms, 144 k-points): 34 s on 4 vCPUs (AMD EPYC)."]}}